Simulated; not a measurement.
{"formula": "Ba2Sr5B4S13", "space_group": "C2/c", "property": "electric field gradients and quadrupole couplings", "method": {"name": "r²SCAN", "program": "dft", "known_error": "In our tests on 74 crystals, 83 quadrupole couplings of various elements lay typically 10% from the measured ones, and within 25% four times in five, though small ones can be far off."}, "notes": ["The gradients are for atoms at rest. Vzz is the tensor's principal value of largest size. A coupling is the size of eQVzz/h, for the isotope's tabulated quadrupole moment Q (Stone, IAEA, INDC(NDS)-0833, 2021). A site's number counts its element's sites in the structure's order.", "The remaining notes are on the crystal's structure and ground state.", "The gap in r²SCAN is typically 20 to 30% too narrow, by our tests."], "caution": "Some of these results are doubtful; see the notes after them.", "values": {"sites": {"Ba1": {"Vzz_1e21_V_per_m2": 1.71, "asymmetry": 0.66, "isotope": "137Ba", "quadrupole_coupling_size_MHz": 9.75, "highest_NQR_line_MHz": 5.22}, "Ba2": {"Vzz_1e21_V_per_m2": -6.95, "asymmetry": 0.02, "isotope": "137Ba", "quadrupole_coupling_size_MHz": 39.6, "highest_NQR_line_MHz": 19.8}, "Sr1": {"Vzz_1e21_V_per_m2": -1.14, "asymmetry": 0.93, "isotope": "87Sr", "quadrupole_coupling_size_MHz": 8.4, "highest_NQR_line_MHz": 1.3}, "Sr2": {"Vzz_1e21_V_per_m2": 2.53, "asymmetry": 0.55, "isotope": "87Sr", "quadrupole_coupling_size_MHz": 18.6, "highest_NQR_line_MHz": 3.03}, "Sr3": {"Vzz_1e21_V_per_m2": 2.79, "asymmetry": 0.59, "isotope": "87Sr", "quadrupole_coupling_size_MHz": 20.6, "highest_NQR_line_MHz": 3.33}, "B1": {"Vzz_1e21_V_per_m2": 2.36, "asymmetry": 0.24, "Vzz_axis": "at 88° to its shortest bond (to S)", "isotope": "11B", "quadrupole_coupling_size_MHz": 2.32, "highest_NQR_line_MHz": 1.17}, "B2": {"Vzz_1e21_V_per_m2": 2.36, "asymmetry": 0.25, "Vzz_axis": "at 88° to its shortest bond (to S)", "isotope": "11B", "quadrupole_coupling_size_MHz": 2.31, "highest_NQR_line_MHz": 1.17}, "S1": {"Vzz_1e21_V_per_m2": -1.34, "asymmetry": 0.06, "isotope": "33S", "quadrupole_coupling_size_MHz": 2.24, "highest_NQR_line_MHz": 1.12}, "S2": {"Vzz_1e21_V_per_m2": 8.15, "asymmetry": 0.99, "isotope": "33S", "quadrupole_coupling_size_MHz": 13.7, "highest_NQR_line_MHz": 7.87}, "S3": {"Vzz_1e21_V_per_m2": 8.64, "asymmetry": 0.92, "isotope": "33S", "quadrupole_coupling_size_MHz": 14.5, "highest_NQR_line_MHz": 8.2}, "S4": {"Vzz_1e21_V_per_m2": 8.07, "asymmetry": 0.96, "isotope": "33S", "quadrupole_coupling_size_MHz": 13.5, "highest_NQR_line_MHz": 7.75}, "S5": {"Vzz_1e21_V_per_m2": 8.21, "asymmetry": 0.92, "isotope": "33S", "quadrupole_coupling_size_MHz": 13.8, "highest_NQR_line_MHz": 7.81}, "S6": {"Vzz_1e21_V_per_m2": 8.65, "asymmetry": 0.94, "isotope": "33S", "quadrupole_coupling_size_MHz": 14.5, "highest_NQR_line_MHz": 8.27}, "S7": {"Vzz_1e21_V_per_m2": 8.14, "asymmetry": 0.95, "isotope": "33S", "quadrupole_coupling_size_MHz": 13.7, "highest_NQR_line_MHz": 7.78}}}, "structure": {"cell": {"a": 9.906, "b": 23.454, "c": 9.888, "beta": 90.11}, "sites": [["Ba", "4e", 0, 0.0089, 0.25], ["Ba", "4e", 0, 0.3297, 0.25], ["Sr", "4e", 0, 0.5018, 0.25], ["Sr", "8f", 0.1071, 0.1715, 0.9754], ["Sr", "8f", 0.2259, 0.3273, 0.6432], ["B", "8f", 0.0981, 0.3831, 0.9275], ["B", "8f", 0.1785, 0.1151, 0.6508], ["S", "4e", 0, 0.1997, 0.25], ["S", "8f", 0.0494, 0.4186, 0.5058], ["S", "8f", 0.0947, 0.0777, 0.5141], ["S", "8f", 0.1023, 0.3044, 0.9321], ["S", "8f", 0.1811, 0.194, 0.6486], ["S", "8f", 0.2333, 0.4213, 0.8442], ["S", "8f", 0.2471, 0.0799, 0.7983]], "relaxed_in": "r²SCAN", "starting_structure": "a calculated one from the Materials Project"}, "ground_state": {"method": "r²SCAN", "program": "dft", "energy_above_hull_meV_per_atom": 0, "magnetic_order": "none"}, "notes_on_the_results": {"notes": ["By Löwdin's projections, B1's p orbital along the axis of Vzz holds 0.63 electrons, and the two across it 0.84 each on average; B2's p orbital along the axis of Vzz holds 0.63 electrons, and the two across it 0.84 each on average. These counts move charge from anions to cations, so they compare only between sites with like neighbours, and to about 0.03 electron. In our tests such counts followed large changes of a gradient, but not always those of about 10%.", "Where the asymmetry is near 1, Vzz's sign and axis say little."]}, "run_times": {"this_property": ["r²SCAN single point with electric field gradients (48 atoms, 32 k-points): 31 s on 16 vCPUs (AMD EPYC).", "r²SCAN single point (48 atoms, 32 k-points): 42 s on 16 vCPUs (AMD EPYC).", "Together these used 19 vCPU-minutes."]}}